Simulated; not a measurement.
{"material": "amorphous Hf₅₂Si₄₈ oxynitride with 50% N", "nominal_atomic_percent": {"Hf": 20.0, "N": 30.77, "O": 30.77, "Si": 18.46}, "how_its_cells_were_made": "The learned potential PET-MAD-S 1.6 cooled 6 melts of about 104 atoms (starting temperature 4100 to 4400 K) at 91 to 98 K/ps, with its pressure corrected to DFT's, to 45% of their starting temperature, and then to 300 K in a few ps. VASP, in r²SCAN+rVV10 without spin, then relaxed each glass's atoms and volume at 0 K. Springs kept the hot anions from pairing. So fast a quench leaves more disorder than a real glass has, and the composition may really crystallise or unmix.", "cell": "Number 6 of 6. One cell's values scatter about the glass's.", "atoms_in_the_cell": {"Hf": 21, "N": 32, "O": 32, "Si": 19}, "structure": {"method": "A learned potential's quench, last relaxed in r²SCAN+rVV10 by our DFT code.", "cubic_cell_side_angstrom": 10.774, "positions_angstrom": {"Hf": [[8.43, 9.92, 6.59], [3.22, 3.03, 6.04], [1.4, 3.32, 8.94], [9.79, 2.77, 1.52], [5.47, 3.4, 3.8], [6.01, 9.68, 8.71], [10.63, 1.43, 6.68], [1.3, 6.99, 2.55], [8.63, 2.62, 4.45], [4.74, 2.37, 9.69], [3.45, 8.84, 0.25], [9.27, 4.45, 7.37], [0.31, 9.07, 8.96], [1.45, 0.83, 0.29], [8.21, 1.97, 9.34], [3.09, 0.21, 8.06], [1.02, 9.32, 5.77], [1.48, 5.96, 6.69], [7.06, 1.07, 1.99], [6.12, 4.65, 7.88], [6.26, 1.44, 6.7]], "N": [[6.11, 5.98, 6.24], [3.45, 6.62, 6.71], [2.68, 1.71, 9.55], [4.52, 9.49, 4.24], [3.06, 7.31, 9.62], [6.49, 10.27, 5.96], [5.03, 0.71, 8.4], [2.64, 10.31, 6.12], [10.5, 10.2, 7.35], [4.47, 1.46, 5.54], [6.6, 3.51, 9.85], [9.98, 4.08, 3.37], [8.81, 5.79, 5.73], [0.39, 0.58, 4.77], [2.72, 4.45, 10.21], [1.79, 2.96, 4.4], [0.75, 2.91, 0.23], [8.61, 8.61, 1.71], [1.65, 4.9, 2.19], [7.78, 7.99, 7.3], [0.77, 5.67, 4.68], [1.45, 8.0, 7.46], [7.2, 7.94, 4.46], [5.5, 1.32, 0.47], [3.02, 7.98, 2.07], [7.99, 5.6, 8.79], [4.19, 4.44, 5.04], [9.07, 1.17, 3.05], [7.28, 5.97, 0.7], [9.41, 9.37, 4.62], [7.66, 0.26, 8.37], [10.63, 10.23, 10.71]], "O": [[5.79, 5.08, 2.84], [8.66, 1.14, 5.92], [8.49, 1.48, 0.51], [4.44, 5.89, 0.78], [10.09, 2.48, 8.5], [5.21, 9.36, 10.48], [4.35, 6.91, 4.19], [0.35, 7.75, 1.02], [4.93, 5.6, 9.02], [1.96, 8.17, 4.32], [7.36, 2.93, 2.74], [4.2, 9.02, 7.91], [10.02, 3.27, 5.91], [0.07, 9.79, 2.55], [2.78, 0.54, 3.62], [1.74, 1.86, 7.25], [0.2, 5.1, 8.09], [9.63, 6.92, 3.4], [9.03, 3.99, 0.07], [2.39, 4.31, 7.38], [5.08, 1.58, 2.9], [3.16, 0.08, 1.17], [6.77, 2.93, 5.23], [9.78, 7.64, 9.18], [6.05, 7.72, 1.75], [0.81, 1.57, 2.25], [3.25, 2.71, 1.46], [4.89, 3.11, 7.59], [6.85, 10.26, 3.18], [7.68, 3.12, 7.58], [2.2, 9.89, 9.62], [7.41, 8.16, 9.96]], "Si": [[7.42, 7.71, 0.81], [4.54, 6.02, 5.55], [6.23, 9.47, 4.47], [4.2, 1.34, 1.54], [1.02, 4.26, 3.67], [10.01, 10.68, 3.69], [7.68, 4.76, 10.35], [10.23, 9.14, 1.17], [8.27, 7.29, 8.77], [3.7, 0.08, 4.91], [7.44, 6.93, 5.89], [1.46, 1.45, 3.75], [8.62, 8.27, 3.52], [3.16, 7.74, 7.93], [3.73, 5.81, 10.08], [2.1, 3.83, 0.91], [5.81, 6.07, 1.6], [3.56, 8.21, 3.68], [9.82, 5.59, 4.36]]}}, "density": {"method": "The volume that VASP's r²SCAN+rVV10 gave after the learned potential's quench.", "known_error": "It was 4% from the measured density (root mean square) in 45 oxide glasses and dense films.", "g_per_cm3": 6.96}, "thermal_conductivity": {"method": "Calculated by the harmonic theory of Allen and Feldman, in r²SCAN+rVV10 without spin, by our plane-wave PAW DFT code. That relaxed the cell's atoms again at its volume, to 0.003 eV/Å, and found its force constants by perturbation theory, at 500 eV and Γ. They were interpolated to 4×4×4 wavevectors, with the long-ranged forces of the Born charges. A mode's diffusivity sums its couplings to the others by the heat flux, and we gave that sum's delta function a Gaussian's standard deviation of 1.4 meV, which is four spacings of the lower half of the modes. The modes have Bose–Einstein statistics, and the structure is frozen at every temperature. Anharmonicity, the long free paths of sound waves, any electrons' heat and a film's interfaces are left out.", "known_error": "It usually reads low, and it failed its check on films. For about 55 bulk oxide glasses at room temperature, it gave a median 0.8 of the measured value, and 0.65 to 1.1 for eight in ten. About a quarter of those were measured as diffusivities, which we multiplied by our own heat capacities. For 19 oxide and nitride films the median was 0.8 too, but that range was 0.5 to 1.6, and it predicted the changes between one laboratory's films no better than assuming none. In–Zn and In–Ga–Zn oxides read 0.45 to 0.75, and no oxide of Hf or Zr could be checked. Other temperatures are nearly unchecked, and the cold values can be much lower still, as Si₃N₄'s was at 100 K.", "at_300_k_w_per_m_k": 0.758, "along_x_y_and_z_at_300_k_w_per_m_k": [0.759, 0.775, 0.74], "by_temperature_w_per_m_k": {"100 K": 0.333, "150 K": 0.479, "200 K": 0.597, "250 K": 0.688, "300 K": 0.758, "400 K": 0.853, "500 K": 0.91, "600 K": 0.946}}, "dielectric_response": {"method": "Perturbation theory in r²SCAN+rVV10 by our DFT code, on a shifted 2×2×2 mesh, with the ions' part from the harmonic modes at Γ. One soft mode can dominate that part in a cell.", "known_error": "These weren't themselves checked against measurements. In 356 oxide cells both constants were a median 2% above those of a method in VASP, whose static constant erred by about 25% against measured oxides. That one was 1.6 to 1.8 times too high for five of nine films with much La or Zr, and only 0.4 to 0.6 of the four highest measured constants, those of Nb₂O₅, SrTa₂O₆, LaLuO₃ and a bismuth borate.", "electronic_dielectric_constant": 4.67, "static_dielectric_constant": 15.1, "mean_born_charges_e": {"Hf": 4.69, "N": -2.79, "O": -2.36, "Si": 3.5}}, "run_times": ["r²SCAN+rVV10 relaxation, perturbation theory with a field and Allen–Feldman sums in our DFT code (104 atoms): 655 s on 16 vCPUs (AMD EPYC)."]}